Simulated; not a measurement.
{"formula": "ZnGa2TeSe3", "space_group": "P1", "property": "Seebeck coefficient against doping and temperature", "of": {"carriers": "holes"}, "method": {"name": "Boltzmann equation at a constant relaxation time, on r²SCAN's bands with spin–orbit coupling and without rVV10", "program": "The DFT code and BoltzTraP2 26.3.1", "known_error": "In our only tests with gaps over 1 eV in r²SCAN, on three oxides and TiCoSb, whose gaps reach 2.2 eV, it fell short of all 14 measured coefficients, typically by a third."}, "notes": ["BoltzTraP2 interpolated the bands from 647 k-points that symmetry leaves distinct, and misses further points near the edges by about 1 meV.", "Each mass is that of one parabolic band with as many holes and the same conductivity or Seebeck coefficient.", "The values without an axis are for grains of all orientations side by side. In so low a symmetry the axes are the conductivity's principal ones, which are found anew at each doping and temperature.", "While one sign of carrier conducts, the coefficient depends on how the relaxation time changes with energy, and not on its length. The second set of values has scattering in proportion to the density of states, which in doped crystals missed measurements by more, nearly always falling short, and sometimes had the wrong sign.", "Doping only moves the Fermi level in the static crystal's bands, which is crude at 10²¹ per cm³. Phonon drag and polarons are left out, and whether the crystal can be so doped or so heated isn't calculated.", "The remaining notes are on the crystal's structure and ground state.", "The gap in r²SCAN+rVV10 is typically 20 to 30% too narrow, by our tests.", "With spin–orbit coupling a gap in r²SCAN+rVV10 is usually too narrow, so it needn't be nearer the real one than the gap without."], "caution": "Some of these results are doubtful; see the notes after them.", "values": {"net_doping_per_cm3": [1e+18, 1e+19, 1e+20, 1e+21], "seebeck_coefficient_microvolt_per_K": {"300 K": [434, 247, 107, 50], "600 K": [568, 373, 201, 92], "900 K": [654, 457, 270, 126]}, "seebeck_coefficient_with_scattering_by_density_of_states_microvolt_per_K": {"300 K": [345, 162, 39, 11], "600 K": [463, 268, 100, 21], "900 K": [539, 342, 159, 39]}, "seebeck_coefficient_by_axis_microvolt_per_K": {"best conducting": {"300 K": [433, 245, 102, 44], "600 K": [559, 364, 190, 82], "900 K": [639, 442, 256, 112]}, "second": {"300 K": [446, 259, 124, 61], "600 K": [599, 404, 231, 110], "900 K": [689, 492, 304, 147]}, "third": {"300 K": [432, 248, 120, 62], "600 K": [591, 397, 228, 110], "900 K": [686, 489, 302, 148]}}, "conductivity_over_relaxation_time_1e18_per_ohm_m_s": {"300 K": [0.063, 0.6, 4.7, 31], "600 K": [0.046, 0.46, 4.1, 29], "900 K": [0.037, 0.37, 3.5, 27]}, "conductivity_over_relaxation_time_by_axis_1e18_per_ohm_m_s": {"best conducting": {"300 K": [0.15, 1.4, 11, 59], "600 K": [0.1, 1.0, 8.9, 55], "900 K": [0.078, 0.77, 7.2, 50]}, "second": {"300 K": [0.024, 0.24, 2.1, 20], "600 K": [0.021, 0.21, 2.0, 19], "900 K": [0.02, 0.2, 2.0, 18]}, "third": {"300 K": [0.018, 0.17, 1.4, 13], "600 K": [0.014, 0.14, 1.3, 12], "900 K": [0.013, 0.13, 1.3, 12]}}, "undoped_seebeck_coefficient_microvolt_per_K": {"900 K": -498}, "undoped_seebeck_coefficient_with_scattering_by_density_of_states_microvolt_per_K": {"900 K": -854}, "undoped_seebeck_coefficient_by_axis_microvolt_per_K": {"best conducting": {"900 K": -258}, "second": {"900 K": -687}, "third": {"900 K": -776}}, "undoped_conductivity_over_relaxation_time_1e18_per_ohm_m_s": {"900 K": 0.00017}, "undoped_conductivity_over_relaxation_time_by_axis_1e18_per_ohm_m_s": {"best conducting": {"900 K": 0.00025}, "second": {"900 K": 0.00013}, "third": {"900 K": 0.00012}}, "undoped_carriers_of_each_sign_per_cm3": {"900 K": 1200000000000000.0}, "fermi_level_below_the_valence_band_top_eV": {"300 K": [-0.06, 0.0, 0.1, 0.29], "600 K": [-0.2, -0.08, 0.06, 0.27], "900 K": [-0.37, -0.19, 0.0, 0.24]}, "conductivity_mass_in_electron_masses": {"300 K": [0.45, 0.47, 0.59, 0.92], "600 K": [0.61, 0.62, 0.69, 0.97], "900 K": [0.76, 0.77, 0.81, 1.1]}, "seebeck_mass_in_electron_masses": {"300 K": [0.63, 0.66, 0.84, 1.7], "600 K": [0.89, 0.91, 1.0, 1.6], "900 K": [1.2, 1.2, 1.2, 1.6]}, "highest_power_factor_over_relaxation_time_1e10_W_per_m_K2_s": {"300 K": 7.8, "600 K": 25, "900 K": 42}, "doping_at_that_power_factor_per_cm3": {"300 K": 9e+20, "600 K": 9e+20, "900 K": 9e+20}, "seebeck_coefficient_at_that_power_factor_microvolt_per_K": {"300 K": 52, "600 K": 95, "900 K": 132}, "with_a_coefficient_of_at_least_100_microvolt_per_K": {"highest_power_factor_over_relaxation_time_1e10_W_per_m_K2_s": {"300 K": 5.5, "600 K": 25}, "doping_at_that_power_factor_per_cm3": {"300 K": 1e+20, "600 K": 8e+20}, "seebeck_coefficient_at_that_power_factor_microvolt_per_K": {"300 K": 101, "600 K": 101}}, "gap_of_these_bands_eV": 1.66}, "structure": {"cell": {"a": 5.637, "b": 5.667, "c": 6.764, "alpha": 113.46, "beta": 113.7, "gamma": 91.03}, "sites": [["Zn", "1a", 0, 0, 0], ["Ga", "1a", 0.5183, 0.486, 0.0026], ["Ga", "1a", 0.7764, 0.2599, 0.5149], ["Te", "1a", 0.3804, 0.8599, 0.284], ["Se", "1a", 0.1441, 0.1124, 0.7433], ["Se", "1a", 0.6214, 0.6186, 0.7418], ["Se", "1a", 0.9036, 0.3896, 0.2647]], "relaxed_in": "r²SCAN+rVV10", "starting_structure": "a calculated one from the Open Quantum Materials Database"}, "ground_state": {"method": "r²SCAN+rVV10", "program": "dft", "energy_above_hull_meV_per_atom": 13, "magnetic_order": "none"}, "notes_on_the_results": {"notes": ["The bands have a gap of 1.66 eV, against a gap of 1.76 eV without spin–orbit coupling.", "Within 0.3 eV of their top, the valence bands have maxima at Γ (one valley) and at Γ (one valley, 0.21 eV lower).", "The undoped values hang on the gap, and the coefficient above all on the assumption that electrons and holes have the same relaxation time. At 900 K they hold only for a perfect crystal, since a real one's defects can outnumber so few carriers. At 900 K the coefficient can be tens of μV/K off, since the sums count no state over 18 kT from the Fermi level. At 300 and 600 K the gap is too wide for the sums to give them.", "The highest power factor is sought among the dopings of 10¹⁷ to 10²¹ per cm³ that give the coefficient the carriers' own sign, and leave the Fermi level within 0.5 eV of the gap. At 300 and 600 K its coefficient is under 100 μV/K in size, so the carriers' own conduction of heat would leave a poor thermoelectric."]}, "run_times": {"this_property": ["r²SCAN single point (7 atoms, 4×4×4 k-mesh): 12 s on 4 vCPUs (AMD EPYC).", "r²SCAN single point (7 atoms, 294 k-points): 17 s on 16 vCPUs (AMD EPYC).", "r²SCAN single point with band energies (7 atoms, 4×4×4 k-mesh, bands at 202 k-points): 16 s on 16 vCPUs (AMD EPYC).", "r²SCAN single point with band energies (7 atoms, 4×4×4 k-mesh, bands at 14 k-points): 15 s on 4 vCPUs (AMD EPYC).", "r²SCAN+SOC single point with band energies, 3 runs (7 atoms, 4×4×4 k-mesh): from 68 s (bands at 148 k-points) to 84 s (bands at 254 k-points) on 16 vCPUs (Intel Xeon), summing to 3.9 min.", "BoltzTraP2, band interpolation and Boltzmann transport (7 atoms, 14 bands, 647 irreducible k-points): 14 s on 4 vCPUs (AMD EPYC).", "BoltzTraP2, band interpolation and search for valleys (7 atoms, 14 bands, 647 irreducible k-points): 9 s on 4 vCPUs (AMD EPYC).", "Together these used 74 vCPU-minutes."]}}